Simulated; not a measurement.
{"formula": "Ta2RuB2", "space_group": "P4/mbm", "property": "relaxed structure and formation energy", "method": {"name": "r²SCAN", "program": "dft", "known_error": "On alloys and other crystals with few anions or none in our tests, it missed measured formation enthalpies by 0.05 eV per atom and volumes by 1.5% on average. Its competing phases and elements may have used any of our builds. Put on one zero, their energies agreed within 0.13 meV per atom in nine of ten, but about one magnetic run in fifty ended in another state."}, "notes": ["A learned potential took the relaxation's first steps, and DFT finished it. No distortion of lower symmetry was looked for, except any that an order of spins or orbitals brings, so the crystal may be unstable against one.", "The values with spin–orbit coupling rest on a further run, with no atom moved. All the others leave it out.", "The hull is built from a list of measured and predicted phases of these elements, in the same method. Most of those were relaxed by a learned potential and then loosely by DFT, which in a few left the potential's cell as it was.", "In our tests the cohesive energies of 22 transition metals missed by 0.4 eV per atom on average, and a compound carries its elements' errors in proportion.", "The states at the Fermi level are averaged over about 0.1 eV.", "The formation energy is relative to bcc Ta, hcp Ru and α-rhombohedral B."], "structure": {"cell": {"a": 5.833, "c": 3.459}, "sites": [["Ta", "4g", 0.1763, 0.6763, 0], ["Ru", "2b", 0, 0, 0.5], ["B", "4h", 0.3852, 0.8852, 0.5]], "relaxed_in": "r²SCAN", "before_relaxation": {"source": "a calculated one from the Open Quantum Materials Database", "space_group": "P4/mbm", "cell": {"a": 5.857, "c": 3.478}, "sites": [["Ta", "4g", 0.1762, 0.6762, 0], ["Ru", "2b", 0, 0, 0.5], ["B", "4h", 0.3855, 0.8855, 0.5]]}}, "values": {"formation_energy_eV_per_atom": -0.726, "energy_above_hull_meV_per_atom": 38, "cohesive_energy_eV_per_atom": 7.64, "band_gap_eV": 0.0, "states_at_fermi_level_per_eV_per_atom": 0.35, "unenhanced_sommerfeld_coefficient_mJ_per_K2_per_mol_of_atoms": 0.82, "density_g_per_cm3": 13.68, "volume_Å3_per_atom": 11.77, "magnetic_order": "none", "formation_energy_with_spin_orbit_eV_per_atom": -0.729, "band_gap_with_spin_orbit_eV": 0.0, "states_at_fermi_level_with_spin_orbit_per_eV_per_atom": 0.34, "dimensions_of_bonding": 3, "is_polar": false, "nearest_neighbours_Å": {"B–B": 1.89, "Ru–B": 2.34, "Ta–B": 2.44}, "neighbours": {"Ta": "6 B (2 at 2.44 and 4 at 2.45 Å), 4 Ru at 2.76 Å and 7 Ta (1 at 2.91, 4 at 3.04 and 2 at 3.46 Å)", "Ru": "4 B at 2.34 Å and 8 Ta at 2.76 Å", "B": "1 B at 1.89 Å, 2 Ru at 2.34 Å and 6 Ta (2 at 2.44 and 4 at 2.45 Å)"}, "shortest_distances_of_other_pairs_Å": {"Ru–Ru": 3.46}, "lowest_mixture_of_other_formulas": [{"formula": "TaRuB", "space_group": "Pbam", "share_of_atoms": 0.6, "formation_energy_eV_per_atom": -0.685, "structure_is_from": "the Materials Project"}, {"formula": "TaB", "space_group": "Cmcm", "share_of_atoms": 0.4, "formation_energy_eV_per_atom": -0.884, "structure_is_from": "the Materials Project"}], "energy_above_that_mixture_meV_per_atom": 38}, "notes_on_the_results": {"notes": ["Another structure of this formula, one built by analogy with a form of Ta₂OsB₂, in space group P4/mnc, lies 8 meV per atom below the crystal. That structure has a formation energy of −0.734 eV per atom and 11.8 Å³ per atom, and is listed with 20 atoms in its primitive cell. On its own mesh of k-points, that structure's gap is zero in r²SCAN.", "No lower state came from starting with parallel or opposed spins."]}, "run_times": {"relaxation_and_ground_state": ["The learned potential PET-MAD, first guess at the structure, which DFT may not use (10 atoms): 10 s on 4 vCPUs (AMD EPYC).", "r²SCAN single point, 11 runs: from 10 s (10 atoms, 252 k-points, light settings) to 34 s (20 atoms, 150 k-points, spin-polarised, light settings) on 4 vCPUs (Intel Xeon), summing to 3.2 min.", "r²SCAN single point, 2 runs (20 atoms, spin-polarised, light settings): 14 s (126 k-points) and 21 s (144 k-points) on 16 vCPUs (Intel Xeon).", "r²SCAN relaxation (10 atoms, 350 k-points, 5 steps): 20 s on 4 vCPUs (Intel Xeon).", "r²SCAN relaxation (10 atoms, 720 k-points, 4 steps): 16 s on 16 vCPUs (Intel Xeon).", "r²SCAN single point with band energies (10 atoms, 384 k-points, bands at 188 k-points): 8 s on 16 vCPUs (Intel Xeon).", "r²SCAN single point with density of states (10 atoms, 225 k-points, 1,800-point k-mesh for the density of states): 17 s on 4 vCPUs (Intel Xeon).", "r²SCAN+SOC single point with density of states (10 atoms, 225 k-points, 1,800-point k-mesh for the density of states): 27 s on 16 vCPUs (Intel Xeon).", "Together these used 39 vCPU-minutes."]}}